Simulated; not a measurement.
{"formula": "SrNi4P6", "space_group": "C2/c", "property": "refractive index and optical absorption", "method": {"name": "r²SCAN by independent particles, moved to HSE06's gap, without excitons, local fields, phonons or spin–orbit coupling", "program": "dft", "known_error": "In our tests on 54 crystals with direct gaps over 1.2 eV, it missed the refractive index measured below the gap by 3% on average, while Abbe numbers were about a quarter too high, and absorption near the edge was often only half the measured."}, "notes": ["The onsets share the error of HSE06's gap. In our tests on eight compounds of Cr, Fe, Co or Ni without moments, HSE06's gap was always wider than the measured one, by 0.5 to 2.3 eV, about as much as it lay above plain r²SCAN's.", "Coordinates of k are in the reciprocal axes of the conventional cell."], "caution": "The crystal's structure or ground state is in some doubt; see the notes after the results.", "structure": {"cell": {"a": 7.948, "b": 7.583, "c": 10.786, "beta": 90.76}, "sites": [["Sr", "4e", 0, 0.147, 0.25], ["Ni", "4a", 0, 0, 0], ["Ni", "4b", 0, 0.5, 0], ["Ni", "8f", 0.1979, 0.1891, 0.7509], ["P", "8f", 0.117, 0.4672, 0.6923], ["P", "8f", 0.1292, 0.2431, 0.9491], ["P", "8f", 0.2482, 0.125, 0.5544]], "relaxed_in": "r²SCAN", "starting_structure": "a guess, made by putting other elements into another crystal's structure, and relaxing or resizing it with learned potentials"}, "values": {"refractive_index_at_long_wavelengths": 4.84, "electronic_permittivity": 23.4, "refractive_index_at_589_nm": 5.03, "refractive_index_at_589_nm_by_polarisation": {"at 40° from c": 4.64, "at 41° from a": 4.93, "along b": 5.5}, "birefringence_at_long_wavelengths": 0.168, "birefringence_at_589_nm": 0.862, "abbe_number": null, "onset_of_direct_absorption_at_1_per_μm_eV": 0.7, "onset_above_band_gap_eV": 0.1, "onset_of_direct_absorption_at_10_per_μm_eV": 1.2, "direct_absorption_at_589_nm_per_μm": 51, "efficiency_of_an_ideal_solar_cell_0.5_μm_thick_by_direct_absorption_percent": 18.2}, "ground_state": {"method": "r²SCAN", "program": "dft", "energy_above_hull_meV_per_atom": 82, "magnetic_order": "none"}, "notes_on_the_results": {"notes": ["Every transition is moved up by 0.26 eV, which makes the least direct gap 0.68 eV, as in HSE06. The band gap in HSE06 is 0.60 eV, and without phonons nothing is absorbed between the two.", "The transition across r²SCAN's least direct gap, at a point near k = (0.53, 0, −0.12), is weak: its Kane energy 2|p|²/m is 0.82 eV, as a mean over polarisations. The first transition at that point whose mean Kane energy is 1 eV or more lies 1.20 eV higher.", "Some polarisation reaches 1 per μm at 0.68 eV, and at 0.92 eV all of them do, a spread of 0.23 eV. The first polarisation lies at 30° from c and the last at 9° from a, 70° apart.", "Up to 8 eV, the mean ε₂, smoothed by 0.1 eV, has a peak of 26 at 2.4 eV.", "Light of 589 nm lies above the direct gap, so the index there is the real part of a complex one, which we haven't tested and which can change fast with the wavelength. The mean index doesn't rise from 656 nm to 486, where it is 5.33 and 4.37, so it has no Abbe number.", "Sunlight (AM1.5G) offers 62.2 mA/cm² above the band gap of 0.60 eV, of which a film 500 nm thick on a mirror, with no reflection at its front, absorbs 59.9 by direct transitions. With only the radiative loss of a perfect absorber with that gap, a film's efficiency would be 18.2%.", "The remaining notes are on the crystal's structure and ground state.", "In r²SCAN, a gap as narrow as this crystal's is often half the real one, or less."]}, "run_times": {"this_property": ["HSE06 single point with band energies (22 atoms, 48 k-points, bands at 9 k-points): 1.7 min on 16 vCPUs (Intel Xeon).", "r²SCAN single point with independent-particle optics (22 atoms, 100 k-points, 50-point k-mesh for the optics, 231 bands, k·p interpolation between the k-points): 1.8 min on 16 vCPUs (Intel Xeon).", "r²SCAN single point with independent-particle optics (22 atoms, 100 k-points, 1 k-point for the optics, 76 empty bands): 39 s on 16 vCPUs (Intel Xeon).", "Together these used 66 vCPU-minutes."]}}